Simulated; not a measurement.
{"step": "Al(N(CH3)2)Cl2* → AlCl2* + N(CH3)2*", "face": "θ-CuAl₂(101)", "about": "Part of a network of reactions for the thermal atomic layer deposition of CuAl2 on itself. The slab was cut from the crystal at rev-vdW-DF2's lattice (a = 6.044, c = 4.870 Å), and is 6.3 Å thick, with its lowest 42% of atoms held and Al and Cu outermost. In rev-vdW-DF2 its surface energy is 20% above that of the lowest face that was tried, (001), at chemical potentials midway between those of the film's equilibria with its two neighbouring solids. In rev-vdW-DF2's tests of this slab with Cl, CO and an adatom, a finer k-mesh than the energies' moved an energy of adsorption by up to 0.03 eV (2.5%), a wider cell (where the site was the same) by 0.01 eV (1.1%), and more held layers by 0.11 eV (10.4%), where the percentages are of those energies' mean size. By rev-vdW-DF2's static energies this ending would take up more Al even at the film's Al-poor limit, so a lone fragment here binds to a face that would probably be partly covered. The film is taken to be this form of the crystal, though it may grow in another, or be amorphous.", "method": "Plane-wave PAW DFT in our DFT code. rev-vdW-DF2 made the structures and vibrations, from starts that learned potentials proposed, and r²SCAN+rVV10, optB88-vdW and RPBE are single points on those structures. optB88-vdW is close kin to rev-vdW-DF2, so their agreement shows little, and RPBE has no dispersion, so it binds large fragments too weakly. A star marks what is adsorbed. Each fragment is alone in its cell on a clean face, where a film that grows is crowded and rough. Energies are electronic, with no zero-point energy unless they say so. The slab is Al48Cu24, with its lowest 30 atoms held, in a cell of 1.41 nm² by 22.5 Å, with a dipole correction. Its k-mesh is 2×2 shifted for structures and 3×3 shifted for energies, which are extrapolated from a Gaussian smearing of 0.2 eV. Each energy had a search for lower electronic states. rev-vdW-DF2's also tested for a magnet, and the other methods have spin only where it found one. Wavenumbers are with the slab held still, so by the reduced mass the stretch of a bond to one of its atoms is too low, by up to about half where that atom is much the lighter. Reactants and products are each at their lowest found, and apart, from runs that aren't among those timed here. Free molecules and solids were relaxed in rev-vdW-DF2 too, in cells and meshes of their own, and each method has one cutoff for them and the slab. Atoms count as bonded within 1.22 times the sum of their covalent radii plus 0.1 Å, and hollows of different stacking aren't told apart.", "search": "The learned potential PET-MAD began 18 scans and 40 guesses with the bonds half made, and refined the lowest, which it also tried at 24 other places. Another learned potential climbed from 32 copies of the lowest tops. DFT tried 2 of the lowest paths, and a lower one may exist. Moves between sites and conformers are taken to be faster than the step. One calculator jumped between all these structures, which is the likely cause of any warning on its trajectory's energy.", "known_errors": ["Against 15 barriers of small molecules on Ru, Rh, Ir and NiAl, derived from measurements (three are those of functionals that match molecular beams, one of them RPBE), the mean absolute error was 0.41 eV (46% of the mean size) in rev-vdW-DF2, 0.50 (55%) in r²SCAN+rVV10, 0.35 (39%) in optB88-vdW and 0.16 (18%) in RPBE. On average rev-vdW-DF2 put the 7 from the gas 0.56 eV (77%) too low, the 5 splittings on the surface 0.29 eV (31%) too low and the 3 recombinations 0.28 eV (22%) too high. In rev-vdW-DF2, 29 differences between them of over 0.2 eV (0.87 on average) were 58% off, and 86% had the right sign. So rev-vdW-DF2 missed our pass mark (0.2 eV and 25%, with differences under 50% off and 85% right in sign). RPBE met it. Trends between faces are barely tested. No measured case had a halogen, a precursor or a large ligand, or was on Mo or a silicide.", "In all 26 whole reactions that were checked against tabulated enthalpies (of metal halides, carbonyls and RuO₄), all four methods put the way from the gaseous precursor to the film too far uphill, by a mean 1.6 to 1.9 eV a molecule (47% to 57% of the mean size). Their spread doesn't show this error, and how it's shared among the steps is unknown.", "A random 162 steps were searched again on PET-MAD alone, about three times as hard and from another seed. In rev-vdW-DF2 its top was over 0.1 eV lower (about 14% of a typical barrier) in 24, and that much higher in 11. Only 10 of the lower ones were converged saddles that lead to the products, and those were at most 0.5 eV lower.", "As a test of the program alone, VASP made r²SCAN+rVV10 single points on the same structures for 1099 steps of smaller fragments without spin. Its barriers differed from our DFT code's by a mean 0.004 eV (0.6% of their mean size), and by at most 0.03."], "outcome": "The top is a saddle that was converged on DFT's forces, with a negative curvature along its mode. DFT relaxations from its two sides gave the structures before and after it. Those could stop at 0.05 eV/Å, so either may be a shelf and no true minimum.", "top_above_the_reactants_eV": {"rev-vdW-DF2": 0.63, "r²SCAN+rVV10": 0.64, "optB88-vdW": 0.63, "RPBE": 0.54, "range": "0.10 eV, 16% of their mean size (0.01 eV without RPBE)"}, "top_above_the_free_molecule_eV": {"rev-vdW-DF2": -1.49, "r²SCAN+rVV10": -1.77, "optB88-vdW": -1.56, "RPBE": -0.4, "range": "1.37 eV, 105% of their mean size (0.28 eV without RPBE)", "signs": "agree"}, "reaction_energy_eV": {"rev-vdW-DF2": 0.45, "r²SCAN+rVV10": 0.46, "optB88-vdW": 0.52, "RPBE": 0.35, "range": "0.17 eV, 38% of their mean size (0.07 eV without RPBE)", "signs": "agree"}, "rates": {"about": "By transition-state theory, at kT/h over the highest in free energy of the top and the two sides, with no tunnelling, diffusion or count of equivalent paths. Where two fragments meet, a constant is per site, and is to be multiplied by both coverages. The adsorbate's atoms vibrate harmonically on a rigid slab, with imaginary modes and those under 50 cm⁻¹ raised to that, which understates the entropy of what is loosely bound.", "°C": [200, 300, 400], "forward": {"rev-vdW-DF2_zero_point_change_to_the_top_eV": -0.04, "rev-vdW-DF2_prefactor_over_the_top_at_300_°C_per_s": "1.5e+13", "log10_rate_constant_per_s": {"rev-vdW-DF2": [6.8, 8.0, 8.8], "r²SCAN+rVV10": [6.8, 7.9, 8.7], "optB88-vdW": [6.8, 7.9, 8.8], "RPBE": [7.7, 8.7, 9.4], "range": [0.9, 0.8, 0.7], "range_without_RPBE": [0.0, 0.1, 0.1]}}, "backward": {"rev-vdW-DF2_zero_point_change_to_the_top_eV": -0.01, "rev-vdW-DF2_prefactor_over_the_top_at_300_°C_per_s": "6.2e+12", "log10_rate_constant_per_s": {"rev-vdW-DF2": [11.0, 11.3, 11.5], "r²SCAN+rVV10": [11.0, 11.3, 11.6], "optB88-vdW": [11.7, 11.9, 12.0], "RPBE": [10.8, 11.2, 11.4], "range": [0.9, 0.7, 0.6], "range_without_RPBE": [0.7, 0.6, 0.5]}}, "from_the_gas": {"about": "Of an ideal gas that is trapped at every collision, and then either leaves or takes this step, on 15 sites a nm².", "collisions_per_site_and_s_at_10_Pa": [6800.0, 6200.0, 5700.0], "log10_chance_per_collision": {"rev-vdW-DF2": [0.0, 0.0, 0.0], "r²SCAN+rVV10": [0.0, 0.0, 0.0], "optB88-vdW": [0.0, 0.0, 0.0], "RPBE": [-0.8, -1.3, -1.7], "range": [0.8, 1.3, 1.7], "range_without_RPBE": [0.0, 0.0, 0.0]}}}, "in_rev-vdW-DF2": {"apart": {"Al(N(CH3)2)Cl2*": "Al to 1 Al and 1 Cu; N to 1 Al", "AlCl2*": "Al to 1 Al and 1 Cu; Cl to 1 Al", "N(CH3)2*": "N to 1 Al and 1 Cu"}, "along_the_path": {"before": {"eV_against_the_top_on_the_structures_mesh": -0.64, "parting_Al1–N6_Å": 2.0, "bonded": "Al to 1 Al and 1 Cu; N to 1 Al"}, "top": {"eV_against_the_top_on_the_structures_mesh": 0.0, "parting_Al1–N6_Å": 3.01, "bonded": "Al to 1 Al and 1 Cu; N to 1 Al"}, "after": {"eV_against_the_top_on_the_structures_mesh": -0.32, "parting_Al1–N6_Å": 4.28, "bonded": "Al to 1 Al and 1 Cu; N to 1 Al and 1 Cu"}}, "at_the_top": {"bonds_to_the_slab_Å": {"Al1–Cu(s)": [2.32], "Al1–Al(s)": [3.0], "N6–Al(s)": [1.85]}, "own_bonds_Å": {"C2–N6": 1.47, "N6–C7": 1.47, "Al1–Cl11": 2.13, "Al1–Cl12": 2.13}, "bader_charge_e": -0.35, "bader_charges_e": {"Al1": 2.0, "C2": 0.32, "N6": -1.39, "C7": 0.33, "Cl11": -0.82, "Cl12": -0.81}, "work_function_eV": {"clean": 4.6, "with_it": 4.87}, "d_band_centre_of_the_bonded_atoms_when_clean_eV": -3.3, "largest_move_of_a_slab_atom_Å": 0.09, "wavenumbers_cm-1": "173i 17 42 51 76 89 96 132 138 195 206 220 248 262 270 458 492 515 924 1035 1071 1115 1125 1227 1394 1411 1414 1422 1438 1456 2886 2890 2937 2944 2973 2984", "structure_Å": "Al1 0.00 0.00 1.92; C2 3.06 -1.87 2.36; H3 2.80 -1.43 3.34; H4 3.78 -2.70 2.53; H5 3.58 -1.09 1.77; N6 1.86 -2.34 1.66; C7 1.16 -3.37 2.44; H8 1.80 -4.25 2.62; H9 0.26 -3.71 1.90; H10 0.84 -2.97 3.42; Cl11 1.37 1.17 3.07; Cl12 -1.44 -1.07 3.08; Cu(s) -0.17 0.02 -0.39; Al(s) 1.40 -1.79 -0.04"}}, "notes": ["No barrier was sought between the gas and its adsorbed state."], "run_times": ["a search for a fragment's poses with the learned potential PET-MAD (84 atoms): 935 s on 16 vCPUs (Intel Xeon).", "a search for a step's saddles with the learned potential PET-MAD (84 atoms): 372 s on 16 vCPUs (Intel Xeon).", "rev-vdW-DF2 search for a saddle and its ends in our DFT code, with the learned potential PET-MAD choosing the steps (84 atoms): 3,128 s on 16 vCPUs (Intel Xeon).", "rev-vdW-DF2 relaxation of a slab in our DFT code (72 atoms): 53 s on 16 vCPUs (Intel Xeon).", "rev-vdW-DF2 single point on a slab in our DFT code, with a search for lower electronic states, 3 runs (72 to 84 atoms): 18 to 276 s each on 16 vCPUs (AMD EPYC, Intel Xeon).", "r²SCAN+rVV10 single point on a slab in our DFT code, with a search for lower electronic states, 2 runs (72 to 84 atoms): 152 to 160 s each on 16 vCPUs (AMD EPYC, Intel Xeon).", "optB88-vdW single point on a slab in our DFT code, with a search for lower electronic states, 2 runs (72 to 84 atoms): 28 to 41 s each on 16 vCPUs (AMD EPYC).", "RPBE single point on a slab in our DFT code, with a search for lower electronic states, 2 runs (72 to 84 atoms): 21 to 39 s each on 16 vCPUs (AMD EPYC).", "searches for saddles and their ends with a learned potential, and not DFT (84 atoms): 36 s on one shared H100.", "rev-vdW-DF2 force constants of an adsorbate by finite differences in our DFT code, 2 runs (84 atoms): 647 to 870 s each on 16 vCPUs (Intel Xeon)."]}